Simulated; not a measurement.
{"formula": "HfCrRh14", "space_group": "P4/mmm", "property": "magnetic ground state among collinear orders", "method": {"name": "r²SCAN", "program": "dft", "known_error": "On metals of V to Ni other than oxides and halides in our tests, it told rightly whether a magnet has a net moment or is an antiferromagnet in 82 of 96, made strong magnets' net moments 14% too large on average, and gave moments to 13 of 22 that have no magnetic order. Its competing phases and elements may have used any of our builds. Put on one zero, their energies agreed within 0.13 meV per atom in nine of ten, but about one magnetic run in fifty ended in another state."}, "notes": ["The moments are spins alone, and a site's is that within a sphere whose radius is about 0.4 of its atom's shortest bond.", "A label such as Rh4 counts that element's sites, in the structure's order.", "The values with spin–orbit coupling rest on a further run, with no atom moved and the spins started along c. All the others leave it out.", "r²SCAN puts the magnetic metals Cr, Fe and Co too low in energy beside many of their compounds, so one that has been made can seem unstable, most of all where that element is among its competing phases.", "Plain r²SCAN's moments in the antiferromagnetic metals that we tested were about right where the measured ones are large, but 1 to 2 μB too high where those are about 2 μB or less. Plain r²SCAN also gives moments, small or large, to many metals that have no magnetic order."], "caution": "Some of these results are doubtful; see the notes after them.", "structure": {"cell": {"a": 5.405, "c": 7.695}, "sites": [["Hf", "1a", 0, 0, 0], ["Cr", "1c", 0.5, 0.5, 0], ["Rh", "1b", 0, 0, 0.5], ["Rh", "1d", 0.5, 0.5, 0.5], ["Rh", "2e", 0, 0.5, 0.5], ["Rh", "2f", 0, 0.5, 0], ["Rh", "8r", 0.2526, 0.2526, 0.254]], "relaxed_in": "r²SCAN", "starting_structure": "a calculated one from the Alexandria database"}, "values": {"magnetic_order": "antiferromagnetic", "kind_of_order_is_decided_in_this_method": true, "net_moment_μB_per_formula_unit": 0.0, "site_moments_μB": {"Cr": [2.85, -2.85], "Rh4": [0.16, -0.16], "Rh5": [0.15, -0.15]}, "with_spin_orbit": {"sizes_of_spin_moments_μB": {"Cr": 2.85, "Rh": {"from": 0.0, "to": 0.17}}}, "without_it_on_the_same_k_points": {"sizes_of_spin_moments_μB": {"Cr": 2.86, "Rh": {"from": 0.0, "to": 0.17}}}, "list_of_orders": [{"order": "the ground state's order (spins opposed in none of the Cr–Cr pairs at 5.41 Å and all at 7.69 Å)", "energy_meV_per_magnetic_atom": -44}, {"order": "parallel spins on Cr", "energy_meV_per_magnetic_atom": 0}, {"order": "spins opposed in half of the Cr–Cr pairs at 5.41 Å and none at 7.69 Å", "energy_meV_per_magnetic_atom": 47}, {"order": "spins opposed in all of the Cr–Cr pairs at 5.41 Å and all at 7.69 Å", "energy_meV_per_magnetic_atom": 102}]}, "ground_state": {"method": "r²SCAN", "program": "dft", "energy_above_hull_meV_per_atom": 31}, "notes_on_the_results": {"notes": ["By their coarse meshes of k-points, the list's energies can be several meV off.", "Spins are parallel out to 7.64 Å, and opposed in all of the Cr–Cr pairs at 7.69 Å and in all at 9.40 Å. The spins form alternating (001) layers, 7.7 Å apart.", "This is the lowest state found from eight collinear starts. The list's distances and energies, per Cr, are from rougher runs with fewer k-points, on the structure relaxed from parallel spins. With the two compared states relaxed and with the full k-points, this state lies 43 meV per Cr below the state whose large Cr spins are parallel. The list leaves out further states, from +113 up."]}}